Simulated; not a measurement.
{"reaction": "[CoCl2]2 → 2 CoCl2", "what": "Splitting the dimer of cobalt dichloride, in the gas", "about": "Each species is calculated as one uncharged molecule in vacuum, in its lowest form found, whatever its form in a real solid, liquid or vapour. Molecules are chosen to fill series, and some have never been made.", "series": ["Splitting the dimer of MCl2, in the gas", "Splitting the dimer of CoZ2, in the gas"], "method": {"program": "The DFT code, in Gaussian basis sets, with all electrons and scalar relativity (X2C).", "structures": "Shapes, conformers and spins were searched with the learned potential OrbMol-v2. The lowest few of each spin were then relaxed in PBE0-D3(BJ), which also gave the harmonic vibrations. That used x2c-TZVPPall on C and H, and the energies' basis on other atoms.", "energies": "Single points on those structures, each with a search for lower electronic states, in x2c-TZVPPall (quadruple zeta from K on) with added diffuse functions, and with no counterpoise correction. Open shells are unrestricted, and so is a singlet where that lowers it. Each species has the spin that is lowest in ωB97M-V, which is the main method. ωB97M(2) is a double hybrid. Its second-order term can fail badly for a partly filled d shell, above all in the first row.", "thermal_terms": "An ideal gas at 1 bar, of rigid rotors with PBE0-D3(BJ)'s unscaled harmonic vibrations. The entropy of modes under about 100 cm⁻¹ is damped by Grimme's formula. Only one conformer counts, so entropies and free energies of floppy molecules are rough. All the methods share these terms, and the spin–orbit shift.", "charges_and_bond_orders": "Intrinsic charges and spin populations come from the DFT code's own form of intrinsic atomic orbitals, and bond orders are Wiberg–Mayer indices in similar orbitals.", "spin_orbit_coupling": "Only degenerate radicals' first-order lowering is counted, from their PBE0 orbitals, or for a free atom from the DFT code's built-in PBE atom."}, "check_against_measurements": "This reaction counts as unchecked, as the check had too few cases like it. On 20 measured enthalpies of splitting dimers (halides of Li, Na, K, Al, Ga, In, Sn and Fe, and Al2Me6), ωB97M-V is off by a mean of 5 kJ/mol (3.1%), and passes the marks that were set beforehand.", "check_of_the_search": "Of 139 random reactions that were searched again, with 2.5 times the effort and other random starts, 0 of 263 species and 2 of 32 saddles came out over 4 kJ/mol lower. The largest fall in a barrier was 41 kJ/mol (13%). The reaction enthalpies moved by a mean of 0.1 kJ/mol (0.04%). That leaves out 1 whose repeat hadn't ended.", "doubts": ["Some of these results are doubtful; see the notes after them."], "products_less_reactants": {"enthalpy_at_298_K_kJ_per_mol": {"ωB97M-V": 121.9, "PBE0-D3(BJ)": 126.4, "r²SCAN-D4": 126.3, "ωB97M(2)": 124.8}, "agreement": "The 4 values agree on its sign. They span 5 kJ/mol, or 4% of ωB97M-V's.", "no_value": {"CCSD(T)": "A species has opposed spins, which this run wasn't set up to hold."}, "its_parts_kJ_per_mol": {"ωB97M-V electronic energy": 134.6, "spin–orbit shift": -12.3, "PBE0-D3(BJ) zero-point energy": -1.5, "heating to 298 K": 1.1}, "PBE0-D3(BJ)_entropy_at_298_K_J_per_mol_K": 142, "ωB97M-V_Gibbs_energy_at_1_bar_kJ_per_mol": {"298 K": 80, "500 K": 48, "700 K": 16}, "D3(BJ)_dispersion's_part_of_PBE0's_value_kJ_per_mol": 10.9}, "ceilings_on_the_rate": {"method": "A rough ceiling, as no path was searched: the equilibrium constant, times the rate at which the two products would rejoin if every collision of hard spheres 5 Å across did so, and at most kT/h. A barrier to rejoining, a change of spin or the need to line up makes the real rate lower, perhaps by powers of ten. It's the forward rate alone, in the high-pressure limit, so a small molecule at a reactor's pressure can be far slower, and a surface far faster. The rates aren't checked against measurements, and an error of 10 kJ/mol changes one 8-fold at 300 °C. The methods share their entropies, whose error can be tenfold too, and isn't in the spread.", "200 °C": {"log10_of_the_rate_per_s": {"ωB97M-V": 3.6, "PBE0-D3(BJ)": 3.1, "r²SCAN-D4": 3.1, "ωB97M(2)": 3.3}, "spread_across_methods_in_powers_of_ten": 0.5, "in_ωB97M-V": {"set_by": "the products' parting", "ΔH_kJ_per_mol": 122, "log10_of_the_prefactor_of_exp(−ΔH/RT)_per_s": 17.1}}, "300 °C": {"log10_of_the_rate_per_s": {"ωB97M-V": 6.0, "PBE0-D3(BJ)": 5.6, "r²SCAN-D4": 5.6, "ωB97M(2)": 5.7}, "spread_across_methods_in_powers_of_ten": 0.4, "in_ωB97M-V": {"set_by": "the products' parting", "ΔH_kJ_per_mol": 123, "log10_of_the_prefactor_of_exp(−ΔH/RT)_per_s": 17.2}}, "400 °C": {"log10_of_the_rate_per_s": {"ωB97M-V": 7.7, "PBE0-D3(BJ)": 7.4, "r²SCAN-D4": 7.4, "ωB97M(2)": 7.5}, "spread_across_methods_in_powers_of_ten": 0.4, "in_ωB97M-V": {"set_by": "the products' parting", "ΔH_kJ_per_mol": 123, "log10_of_the_prefactor_of_exp(−ΔH/RT)_per_s": 17.2}}}, "species": [{"species": "[CoCl2]2", "name": "cobalt dichloride dimer", "formula": "Cl4Co2", "spin": "singlet", "⟨S²⟩_in_ωB97M-V": 3.008, "spins_tried": ["singlet", "triplet", "septet"], "electronic_energies_of_other_low_spins_over_this_one_kJ_per_mol": {"septet": {"ωB97M-V": 1.9, "PBE0-D3(BJ)": 3.3, "r²SCAN-D4": 4.8, "ωB97M(2)": 3.4}}, "starts_relaxed": {"by the learned potential": 62, "by DFT, until clearly higher": 8}, "in_PBE0-D3(BJ)": {"bonds_to_the_centre": [{"ligand": "Cl", "count": 2, "binds": "bridging", "distances_Å": {"Co–Cl": [2.276, 2.276]}, "sum_of_those_bonds'_orders": 0.71, "ligand's_intrinsic_charge_e": -0.57}, {"ligand": "Cl", "count": 2, "distances_Å": {"Co–Cl": 2.101}, "bond_order": 0.69, "relaxed_force_constant_N_per_m": 236, "ligand's_intrinsic_charge_e": -0.59}], "angles_degrees": {"Cl–Co–Cl": [94, 133]}, "distance_between_the_centres_Å": 3.103, "bond_order_between_the_centres": 0.0, "centre's_charge_e": {"intrinsic": 1.17, "Bader": 1.17}, "centre's_intrinsic_spin_population": 2.7, "dipole_moment_D": 0.02, "highest_filled_level_eV": -8.76, "orbital_gap_eV": 5.15, "zero_point_energy_kJ_per_mol": 13.9, "entropy_at_298_K_J_per_mol_K": 431, "strongest_harmonic_infrared_bands_[cm⁻¹,km/mol]": [[273, 20], [319, 48], [435, 231]], "atoms_Å": "Co 0.000 0.000 0.000; Cl 1.202 1.910 0.296; Cl -1.661 -0.475 -1.196; Co 2.458 0.701 1.760; Cl 1.254 -1.208 1.464; Cl 4.128 1.173 2.944"}}, {"species": "CoCl2", "name": "cobalt dichloride", "formula": "Cl2Co", "spin": "quartet", "⟨S²⟩_in_ωB97M-V": 3.762, "spins_tried": ["doublet", "quartet"], "starts_relaxed": {"by the learned potential": 14, "by DFT, until clearly higher": 7}, "in_PBE0-D3(BJ)": {"bonds_to_the_centre": [{"ligand": "Cl", "count": 2, "distances_Å": {"Co–Cl": 2.078}, "bond_order": 0.7, "relaxed_force_constant_N_per_m": 259, "ligand's_intrinsic_charge_e": -0.57}], "angles_degrees": {"Cl–Co–Cl": [180]}, "centre's_charge_e": {"intrinsic": 1.14, "Bader": 1.13}, "centre's_intrinsic_spin_population": 2.72, "dipole_moment_D": 0.0, "highest_filled_level_eV": -8.91, "orbital_gap_eV": 5.1, "zero_point_energy_kJ_per_mol": 6.2, "entropy_at_298_K_J_per_mol_K": 286, "strongest_harmonic_infrared_bands_[cm⁻¹,km/mol]": [[517, 136]], "atoms_Å": "Co 0.000 0.000 0.000; Cl 1.914 -0.269 0.765; Cl -1.914 0.269 -0.765"}}], "notes_on_the_results": {"doubts": ["In ωB97M-V, [CoCl2]2 is a mixture of spins (⟨S²⟩ is 3.01, against 0.00 for a pure singlet), and its energy isn't corrected for that.", "In ωB97M-V the septet of [CoCl2]2 is only 2 kJ/mol higher, which is too little to be sure of its spin."], "remarks": ["The dimer is bridged by 2 Cl."]}, "run_times": ["search over shapes, conformers and spins, with the learned potential OrbMol-v2, 2 runs (3 to 6 atoms): 10 to 75 s each on 4 vCPUs (AMD EPYC).", "PBE0-D3(BJ) relaxations and vibrations, in the DFT code (6 atoms): 2,921 s on 16 vCPUs (AMD EPYC).", "single points in four functionals, with PBE0's charges and bond orders, in the DFT code, 3 runs (3 to 6 atoms): 56 to 1,386 s each on 4 vCPUs (AMD EPYC).", "PBE0-D3(BJ) relaxations and vibrations, in the DFT code (3 atoms): 777 s on 4 vCPUs (AMD EPYC).", "CCSD(T) in a triple-zeta basis, and MP2 in a quadruple-zeta one, in the DFT code, 2 runs (6 atoms): 1,489 to 2,361 s each on 16 vCPUs (AMD EPYC, Intel Xeon).", "CCSD(T) in a triple-zeta basis, and MP2 in a quadruple-zeta one, in the DFT code (3 atoms): 91 s on 4 vCPUs (AMD EPYC)."]}